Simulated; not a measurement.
{"formula": "AgCNO", "space_group": "R-3", "property": "electric field gradients and quadrupole couplings", "method": {"name": "r²SCAN", "program": "dft", "known_error": "In our tests on 74 crystals, 83 quadrupole couplings of various elements lay typically 10% from the measured ones, and within 25% four times in five, though small ones can be far off."}, "notes": ["The gradients are for atoms at rest. Vzz is the tensor's principal value of largest size. A coupling is the size of eQVzz/h, for the isotope's tabulated quadrupole moment Q (Stone, IAEA, INDC(NDS)-0833, 2021).", "The remaining notes are on the crystal's structure and ground state.", "A real form can lie above another if it is made at high pressure or temperature. DFT can also misrank two forms, as r²SCAN puts rutile above anatase, and hcp Co above bcc.", "r²SCAN puts Cu's and Ag's filled d levels too high, so such a compound's gap is typically 0.6 to 1.1 eV too narrow, and can close."], "caution": "The crystal's structure or ground state is in some doubt; see the notes after the results.", "values": {"sites": {"Ag": {"Vzz_1e21_V_per_m2": -17.9, "asymmetry": 0.2}, "C": {"Vzz_1e21_V_per_m2": -1.38, "asymmetry": 0.57}, "O": {"Vzz_1e21_V_per_m2": 22.9, "asymmetry": 0.08, "isotope": "17O", "quadrupole_coupling_size_MHz": 14.2, "highest_NQR_line_MHz": 4.24}, "N": {"Vzz_1e21_V_per_m2": 2.49, "asymmetry": 0.78, "Vzz_axis": "along its bonds to C and O", "isotope": "14N", "quadrupole_coupling_size_MHz": 1.23, "highest_NQR_line_MHz": 1.16}}}, "structure": {"cell": {"a": 15.58, "c": 5.669}, "sites": [["Ag", "18f", 0.0574, 0.2018, 0.0054], ["C", "18f", 0.0511, 0.8377, 0.267], ["O", "18f", 0.0537, 0.6038, 0.3231], ["N", "18f", 0.0567, 0.8112, 0.4575]], "relaxed_in": "r²SCAN", "starting_structure": "a measured one from the Crystallography Open Database"}, "ground_state": {"method": "r²SCAN", "program": "dft", "energy_above_hull_meV_per_atom": 877, "magnetic_order": "none"}, "notes_on_the_results": {"notes": ["By Löwdin's projections, N's p orbital along the axis of Vzz holds 1.08 electrons, and the two across it 1.25 each on average. These counts move charge from anions to cations, so they compare only between sites with like neighbours, and to about 0.03 electron. In our tests an imbalance of under 0.2 electron followed the gradient poorly.", "The remaining notes are on the crystal's structure and ground state.", "Another structure of this formula, a measured one (COD 2310529) in space group P2_1/m, lies 646 meV per atom below the crystal."]}, "run_times": {"this_property": ["r²SCAN single point with electric field gradients (24 atoms, 112 k-points): 6 s on 16 vCPUs (Intel Xeon).", "r²SCAN single point (24 atoms, 112 k-points): 11 s on 16 vCPUs (Intel Xeon).", "Together these used 4.5 vCPU-minutes."]}}